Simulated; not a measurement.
{"formula": "Dy3BeCrS7", "space_group": "P6_3", "property": "refractive index and optical absorption", "method": {"name": "r²SCAN by independent particles, moved to HSE06's gap, without excitons, local fields, phonons or spin–orbit coupling", "program": "our DFT code", "known_error": "We have no test on magnets or with 4f electrons held in the core, and in our tests on 54 other crystals with direct gaps over 1.2 eV, it missed the refractive index measured below the gap by 3% on average."}, "notes": ["In a magnet one shift for all transitions is crude, and those within an ion's own shell, which colour many such crystals, are missing. The 4f electrons of Dy are held in the core, so every transition from or to them is missing, and the real crystal can absorb light below these onsets.", "HSE06 can open a false gap in a magnetic chalcogenide, pnictide or intermetallic compound of V, Cr, Fe, Co or Ni that is really a metal, or make a real gap far too wide: in one of our tests three times the measured one.", "The onsets share the error of HSE06's gap. In our tests on 44 magnetic insulators of 3d metals, HSE06 missed the measured gap, mostly an edge of absorption, by 0.7 eV on average, and was usually too wide.", "The remaining notes are on the crystal's structure and ground state.", "Dy is calculated as trivalent, with its 4f electrons held in the core, so their moment and levels are left out. Its PAW file is pslibrary's, regenerated with an added f projector that was set by agreement with VASP.", "r²SCAN can choose the wrong magnetic order, or give one to a crystal that really has none."], "caution": "The crystal's structure or ground state is in some doubt; see the notes after the results.", "structure": {"cell": {"a": 9.552, "c": 6.016}, "sites": [["Dy", "6c", 0.1552, 0.3949, 0], ["Be", "2b", "1/3", "2/3", 0.4127], ["Cr", "2a", 0, 0, 0.3301], ["S", "2b", "1/3", "2/3", 0.7629], ["S", "6c", 0.096, 0.2275, 0.5863], ["S", "6c", 0.1005, 0.5785, 0.2788]], "relaxed_in": "r²SCAN", "starting_structure": "a calculated one from the Materials Project"}, "values": {"refractive_index_at_long_wavelengths": 2.63, "electronic_permittivity": 6.94, "refractive_index_at_589_nm": 2.95, "refractive_index_at_589_nm_by_polarisation": {"across c": 2.89, "along c": 3.07}, "birefringence_at_long_wavelengths": 0.06, "birefringence_at_589_nm": 0.183, "abbe_number": null, "onset_of_direct_absorption_at_1_per_μm_eV": 2.14, "onset_above_band_gap_eV": 0.04, "onset_of_direct_absorption_at_10_per_μm_eV": 3.16, "direct_absorption_at_589_nm_per_μm": 0, "efficiency_of_an_ideal_solar_cell_0.5_μm_thick_by_direct_absorption_percent": 19.2}, "ground_state": {"method": "r²SCAN", "program": "our DFT code", "energy_above_hull_meV_per_atom": 43, "magnetic_order_without_4f_moments": "antiferromagnetic"}, "notes_on_the_results": {"notes": ["Every transition is moved up by 0.65 eV, which makes the least direct gap 2.11 eV, as in HSE06. That is also its band gap, to within 0.02 eV.", "The transition across r²SCAN's least direct gap, at Γ, is weak: its Kane energy 2|p|²/m is 0.30 eV, as a mean over polarisations (0.16 across c and 0.59 along c). Several states lie at each end, and the Kane energy is summed over those at one end. The first transition at that point whose mean Kane energy is 1 eV or more lies 1.23 eV higher.", "The polarisations' onsets lie close together: their spread, from where one reaches 1 per μm to where all do, is 0.05 eV.", "Up to 9 eV, the mean ε₂, smoothed, has a peak of 8.5 at 6.6 eV.", "The mean index rises by 0.1799 from 656 to 486 nm, for an Abbe number of 10.9, which doesn't count, since the crystal absorbs at or near those wavelengths.", "Sunlight (AM1.5G) offers 12.5 mA/cm² above the band gap of 2.10 eV, of which a film 500 nm thick on a mirror, with no reflection at its front, absorbs 11.6. With only the radiative loss of a perfect absorber with that gap, a film's efficiency would be 19.2%.", "The remaining notes are on the crystal's structure and ground state.", "Without a U, the gap in r²SCAN of a compound with moments on an open d shell can be several times too narrow."]}, "run_times": {"this_property": ["Our DFT code, HSE06 single point with band energies (24 atoms, 36 k-points, bands at 3 k-points, spin-polarised): 13 min on 16 vCPUs (AMD EPYC).", "Our DFT code, r²SCAN single point with independent-particle optics, 2 runs (24 atoms, 96 k-points, spin-polarised): 72 s (1 k-point for the optics, 74 empty bands) and 25 min (132 empty bands) on 16 vCPUs (AMD EPYC).", "Together these used 10 vCPU-hours."]}}